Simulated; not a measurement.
{"formula": "YCrOTe2", "space_group": "C2/m", "property": "lattice thermal conductivity", "of": {"temperature_K": 300}, "method": {"name": "the phonons' Boltzmann equation with three-phonon, four-phonon and isotope scattering but none by electrons or spins, and wave-like tunnelling between branches, on forces from r²SCAN", "program": "The DFT code, phono3py 4.13 and FourPhonon 1.3, with our own scripts for the force constants", "known_error": "In our test on six metals, against the lattice's part in published calculations that have the electrons' scattering, three came within 15% and three were about 2 to 4 times too high, and four carbides and nitrides that we checked for their high values were 4 to 9 times too high."}, "notes": ["The crystal is taken as perfectly ordered, and any mixing of its elements on one kind of site, as in a solid solution, would usually lower the conductivity, and greatly if their masses differ widely.", "The conductivity is a mean over directions, for the perfect lattice as it is at 0 K, whether or not that survives to this temperature.", "The force constants were fitted to the forces in 142 randomly displaced supercells, without the long-range forces of Born charges, which need a gap.", "The forces are those of the ferromagnetic state that was calculated, at 0 K. Heat that the spins carry is left out, and so is their scattering of phonons. That scattering would lower the lattice's part, above all where the spins are disordered.", "In r²SCAN the crystal has no gap, or one of under 0.1 eV. Heat that electrons carry, which is most of a good metal's, is left out, and so is their scattering of phonons. In our test, InAs, InSb and black phosphorus, whose calculated gaps are under 0.1 eV, came within 13% of their measured conductivities. Cu, TiC and θ-TaN came within 15% of the lattice's part in published calculations that have that scattering, but W was 4 times as high. Al was about 2 to 3.5 times as high as published even without it. TiN, HfN, TaC and NbC, which were checked for their high values, were 4 to 9 times as high as published lattice parts.", "The strongest bonds set the cubic forces' share, which says little of a loosely held atom.", "The carriers' medians are weighted by the heat that each mode carries, and that of the free path needn't be the product of the other two. These medians follow whichever modes still carry the heat, so more scattering can raise them.", "The carriers' speed along a direction is only its part that way, and the figures that name no direction are of the mean.", "Branches are counted from the lowest at each wavevector.", "The phonons' mesh has 1,050 wavevectors, and a listed mode's share of the heat is that of all its equivalent wavevectors together. The modes nearest Γ also stand for the longer waves that the mesh misses, so their shares, and those of the lowest frequencies, depend on the mesh.", "Tunnelling between branches is in the conductivity, and is left out of the shares of the heat and of the medians.", "An element's sites are numbered in the order in which the structure lists them.", "The heat capacity and the diffusivity too are the vibrations' alone.", "The supercells' electrons are smeared by 0.2 eV, which weakens any anomaly that comes from the Fermi surface.", "Wavevectors q are in the reciprocal axes of the conventional cell.", "The values leave out spin–orbit coupling.", "The remaining notes are on the crystal's structure and ground state.", "r²SCAN can give a metal moments that are too large, or that the real one lacks, and can choose the wrong order."], "structure": {"cell": {"a": 11.933, "b": 3.922, "c": 9.275, "beta": 95.44}, "sites": [["Y", "4i", 0.2104, 0, 0.3466], ["Cr", "2a", 0, 0, 0], ["Cr", "2d", 0, 0.5, 0.5], ["O", "4i", 0.3342, 0, 0.5467], ["Te", "4i", 0.0595, 0, 0.7089], ["Te", "4i", 0.351, 0, 0.9316]], "relaxed_in": "r²SCAN", "starting_structure": "a calculated one, made by putting other elements into a structure from the Materials Project or the Crystallography Open Database and relaxing it with the learned potential PET-OMat"}, "values": {"conductivity_W_per_m_K": 3.3, "conductivity_by_axis_W_per_m_K": {"a": 2.9, "b": 5.1, "c": 1.8}, "principal_conductivities_W_per_m_K": [1.8, 3.0, 5.1], "isotopically_pure_conductivity_W_per_m_K": 3.4, "conductivity_in_100_nm_grains_W_per_m_K": 2.5, "conductivity_by_axis_within_one_100_nm_grain_W_per_m_K": {"a": 2.1, "b": 4.0, "c": 1.4}, "frequency_below_which_heat_is_carried_in_100_nm_grains_cm-1": {"50%": 64, "90%": 114}, "percent_of_heat_by_the_lowest_three_branches_in_100_nm_grains": 58, "lattice_thermal_diffusivity_mm2_per_s": 1.9, "isochoric_heat_capacity_MJ_per_m3_K": 1.76, "heat_carriers": {"median_free_path_nm": 19, "median_speed_km_per_s": 2.0, "median_lifetime_ps": 10, "percent_of_heat_capacity_that_carries_half_the_heat": 2.4}, "heat_carriers_along_the_best_direction": {"median_speed_km_per_s": 1.6, "median_lifetime_ps": 9.9, "percent_of_heat_capacity_that_carries_half_the_heat": 2.0}, "heat_carriers_along_the_worst_direction": {"median_speed_km_per_s": 1.1, "median_lifetime_ps": 9.9, "percent_of_heat_capacity_that_carries_half_the_heat": 1.3}, "frequency_below_which_heat_is_carried_cm-1": {"50%": 56, "90%": 105}, "percent_of_heat_by_frequency_cm-1": {"0 to 20": 9, "20 to 40": 22, "40 to 60": 23, "60 to 80": 22, "80 to 100": 11, "100 to 120": 5, "120 to 140": 2, "over 140": 4}, "percent_of_heat_by_branch": {"1": 19, "2": 22, "3": 24, "4": 9, "5": 7, "6": 3, "7 to 30": 16}, "modes_that_carry_the_most_heat": [{"branch": 3, "at": "q = (0, 1/15, 0)", "equivalent_wavevectors": 2, "frequency_cm-1": 26, "speed_km_per_s": 4.5, "lifetime_ps": 61, "percent_of_heat": 2.9}, {"branch": 3, "at": "q = (1/5, 0, 0)", "equivalent_wavevectors": 2, "frequency_cm-1": 26, "speed_km_per_s": 4.6, "lifetime_ps": 34, "percent_of_heat": 1.6}, {"branch": 3, "at": "q = (1/5, 1/15, 0)", "equivalent_wavevectors": 4, "frequency_cm-1": 34, "speed_km_per_s": 4.1, "lifetime_ps": 22, "percent_of_heat": 1.4}, {"branch": 3, "at": "q = (0, 1/15, 1/7)", "equivalent_wavevectors": 4, "frequency_cm-1": 32, "speed_km_per_s": 4.2, "lifetime_ps": 20, "percent_of_heat": 1.3}, {"branch": 3, "at": "q = (1/5, 0, 1/7)", "equivalent_wavevectors": 2, "frequency_cm-1": 36, "speed_km_per_s": 4.4, "lifetime_ps": 36, "percent_of_heat": 1.2}, {"branch": 2, "at": "q = (0, 1/15, 1/7)", "equivalent_wavevectors": 4, "frequency_cm-1": 18, "speed_km_per_s": 2.3, "lifetime_ps": 55, "percent_of_heat": 1.1}, {"branch": 2, "at": "q = (1/5, 1/15, 0)", "equivalent_wavevectors": 4, "frequency_cm-1": 22, "speed_km_per_s": 2.6, "lifetime_ps": 37, "percent_of_heat": 1.0}, {"branch": 3, "at": "q = (0, 0, 1/7)", "equivalent_wavevectors": 2, "frequency_cm-1": 18, "speed_km_per_s": 3.6, "lifetime_ps": 35, "percent_of_heat": 0.9}], "heat_capacity_weighted_anharmonic_linewidth_percent_of_frequency": 1.7, "cubic_forces_at_classical_thermal_displacements_percent_of_harmonic": 18, "four_phonon_percent_of_heat_carrying_phonons_scattering": 6, "tunnelling_percent_of_conductivity": 4}, "ground_state": {"method": "r²SCAN", "program": "dft", "energy_above_hull_meV_per_atom": 118, "magnetic_order": "ferromagnetic"}, "notes_on_the_results": {"notes": ["The direction of the lowest principal value lies 15° from c.", "The conductivity would be 8% higher without four-phonon scattering, and 4% lower in the relaxation-time approximation.", "Our own correction for the longest sound waves, which phono3py's mesh samples poorly, gives 8% of the conductivity.", "The grains' walls are taken to scatter every phonon. The conductivity in grains includes 0.13 W/(m K) of tunnelling, which was calculated again with the walls' scattering added to the modes' widths. The values by axis within one grain include tunnelling.", "Tunnelling isn't calculated again for the mean values without four-phonon scattering and with one isotope of each element, but is held at 0.12 W/(m K).", "By the fitted force constants, the lowest optical mode at Γ is 63 cm⁻¹, moving the atoms mostly along b, with 72% of its kinetic energy on Te (53% on Te2 and 19% on Te1), 16% on Cr and 11% on Y; and the lowest mode of the waves that double the cell, at q = (0, 0, 1/2), is 34 cm⁻¹, moving the atoms mostly along a, with 42% of its kinetic energy on Te (36% on Te1), 41% on Y and 11% on Cr (11% on Cr2). Under 40 cm⁻¹ the fit can be off by tens of cm⁻¹, and can hide a weak instability. A mode can be low because its atoms are heavy, so these shares needn't show which atom is held most loosely.", "A separate calculation of its harmonic spectrum, by frozen waves, found no imaginary mode at its own wavevectors."]}, "run_times": {"this_property": ["Drawing of randomly displaced supercells: 1 s on 4 vCPUs (Intel Xeon).", "r²SCAN single point, 146 runs (spin-polarised): from 23 s (30 atoms, 36 k-points) to 2.8 min (50 atoms, 48 k-points) on 16 vCPUs, summing to 2.5 h.", "phono3py and FourPhonon, phonon Boltzmann transport with three-phonon scattering and randomly sampled four-phonon processes, after a fit of force constants to given forces (10 atoms, 1,050 three-phonon q-points): 5.5 min on 16 vCPUs (Intel Xeon).", "Together these used 41 vCPU-hours."]}}